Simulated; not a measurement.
{"formula": "Ag3In2Ga", "space_group": "Cmcm", "property": "Bader charges", "method": {"name": "r²SCAN, with Bader's analysis of the density", "program": "our DFT code", "known_error": "In our tests on over 100 crystals, our DFT code's and VASP's mean charges of an element differed by 0.01 e in the median, and by about 0.3 e at most, in perchlorates, where our DFT code's match a calculation with all the electrons."}, "notes": ["A Bader charge is not an oxidation state: in a salt it's usually smaller, and in an alloy it also counts how the atoms share the space.", "Our own script averages the atoms' charges, and gives any maximum of the density on a bond between two like atoms of a non-metal or metalloid to those atoms.", "Electrons between the atoms, as in an electride, count as an atom's unless the density has a maximum there."], "structure": {"cell": {"a": 10.14, "b": 8.625, "c": 5.593}, "sites": [["Ag", "4a", 0, 0, 0], ["Ag", "8e", 0.3541, 0, 0], ["In", "8g", 0.174, 0.2113, 0.25], ["Ga", "4c", 0, 0.7258, 0.25]], "relaxed_in": "r²SCAN", "starting_structure": "a calculated one from the Alexandria database"}, "values": {"mean_charges_e": {"Ag": -0.29, "In": 0.35, "Ga": 0.16}, "mean_basin_volumes_Å3": {"Ag": 20.4, "In": 21.5, "Ga": 18.3}}, "ground_state": {"method": "r²SCAN", "program": "our DFT code", "energy_above_hull_meV_per_atom": 69, "magnetic_order": "none"}, "run_times": {"this_property": ["Our DFT code, r²SCAN single point with Bader charges (12 atoms, 360 k-points): 16 s on 16 vCPUs (AMD EPYC)."]}}